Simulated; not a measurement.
{"title": "A matched pair for the selective deposition of Mo: MoO₂Cl₂, with no inhibitor, on Mo(110) and on HfO₂", "precursor": "MoO₂Cl₂ [dichlorodioxomolybdenum]", "co-reactant": "H₂ [hydrogen]", "series": ["Selective deposition: MoO₂Cl₂ [dichlorodioxomolybdenum], with no inhibitor, on two surfaces. The first is each member in turn, and the second is amorphous HfO₂ with 6.7 OH per nm²", "Selective deposition: each precursor, with no inhibitor, on two surfaces. The first is bare Mo(110), and the second is amorphous HfO₂ with 6.7 OH per nm²", "Selective deposition: MoO₂Cl₂ [dichlorodioxomolybdenum], with no inhibitor, on two surfaces. The first is bare Mo(110), and the second is each member in turn"], "method": "Plane-wave PAW DFT, on periodic slabs. Learned potentials quenched any glass and proposed the poses and paths, and r²SCAN+rVV10 refined the lowest, so it gives the structures, bond lengths and charges. The other functionals' energies are single points on those structures, with hybrids only where the slab has a gap. A lower pose or path may exist, and only a few sorts of first reaction were searched.", "known_errors": "Such calculations failed our test of whether they predict a measured selectivity. A kinetic rule, which we fixed beforehand, turned their energies into a call of growth on one surface, on the other, or with no selectivity. It was right for 22 of 50 published cases (44%), where always saying “no selectivity” is right for 25. Of the 25 selective cases it got 6 and had 3 backwards, and it called 9 of the other 25 selective. Where all the functionals agreed it was right for 19 of 38. On 24 further cases it got 11, as does that same guess. This tests the slabs, the energies and that rule together, and says nothing of any one energy's accuracy. The simpler comparisons of rates that are given here weren't tested themselves, and neither they nor the methods' agreement should be read as a forecast of whether or where a film grows. Each surface is one small, ideal patch, which is taken to stay as it is. A rate is that of the most reactive site that was found, however scarce, so a face with few such sites can seem as reactive as one with many. Steps, grain boundaries, dirt, later reactions, the precursor's decomposition in the gas and the growth of nuclei are left out, so a ratio of first steps' rates isn't a film's selectivity. This method's transition states missed our check against measurements: r²SCAN+rVV10 put 18 of 19, mostly of small molecules on silicon and metals, lower against the gas than experiments do, and was off by 0.38 eV on average (76% of their mean size, or 3.7 decades in a rate at 250 °C), and rev-vdW-DF2 by 0.30 eV (59%). A second check judged r²SCAN+rVV10's mean errors by pass marks that we fixed beforehand. Its measurements are mostly of small molecules, and its desorptions mostly of weakly bound ones, near 200 K. The 55 free-energy barriers to desorption from metals were 22% off, mostly too high, which passes, but is no better than guessing one value for all (rev-vdW-DF2 was 30% off, mostly too low, and misses). Without Au and Ag r²SCAN+rVV10's error is 32%, which would miss. The 31 on bare oxides and graphite were 18% off, which passes (rev-vdW-DF2 was 29% off, and misses). The 20 prefactors of desorption were 1.5 decades off, mostly too high, which only just passes, but is no better than guessing one value for all. The 16 free-energy barriers to a first reaction on metals were 26% off, mostly too low, which misses (rev-vdW-DF2 was 26% off, mostly too low, and misses). The 14 free-energy barriers to a layer's decomposition on metals were 51% off, mostly too high, which misses, and is no better than guessing one value for all (rev-vdW-DF2 was 50% off, and misses). The worst was four times too high, in a perfect layer that left its fragments no free site, and 3 more layers gave no value. The 10 chances that a precursor reacts at a collision were 4.2 decades off, too high in 8, which misses, and is no better than guessing one value for all (rev-vdW-DF2 was 4.0 decades off, too high in 8, and misses). About half of those references are our estimates from the dose that saturates a face, whereas the calculation is for its best site. The 12 chances that H₂ or CH₄ reacts at a collision with a metal were 1.6 decades off, too high in 12, which passes (rev-vdW-DF2 was 1.0 decades off, too high in 10, and passes). The 43 full layers' densities were 27% off, which misses. On metals the outcome was right for 42 of 43 molecules that react on heating, and 18 of 27 that leave whole, which misses. Another 5 of its slowest cases hadn't ended. No rate was checked for a precursor of Mo, Ru or Hf, on a native oxide, or for any precursor on a layer.", "definitions": "Energies are electronic ones, in eV, with no zero-point term. A binding energy, a top and a reaction energy count from the surface and the molecule apart, and are negative where they lie lower. A reaction's top is its highest saddle, or what stands in for one, and its products may lie higher still. Its barrier is that top above the whole molecule's bound state, as it's given. No barrier was searched between that state and the gas or a path's start, so the desorption barrier is taken as the binding's size. A reaction's values are those of the site where its path was followed, and its product may lie lower at another. A table of the fastest reaction's rates takes each method's own fastest at each temperature. A star marks what is bound to the surface, and ·H a molecule or ligand that has taken up a hydrogen.", "rates": {"about": "Rates are by transition-state theory, from each named method's energies on r²SCAN+rVV10's structures, with a value for each temperature. The spread is the range of the methods' logarithms. rev-vdW-DF2 and optB88-vdW are close kin, so their agreement shows little. Gases are ideal, with their translation, rigid rotation, symmetry number and spin. Calculated vibrations are r²SCAN+rVV10's harmonic ones, of the whole molecule and of the surface's light atoms that it engages. A small imaginary one counts as real, and any under 50 cm⁻¹ is raised to that. Estimated vibrations come from a rule of ours, which turns a gas's rigid motions into soft vibrations and is fitted to calculated ones, so their prefactors are only typical ones. On 919 calculated states, most of them outside that fit, it misses the free energy's thermal part by 12% on average (about 13-fold in a rate at 280 °C), and by far more with bulky ligands, so it's shifted to match a like calculated state where there is one. Where H₂ meets a precursor's fragment, the estimate for a top or an added product is instead the median of the like calculated ones, which misses those by 7% on average. Every site is taken to cover 0.2 nm², to match the calculated one, to ignore its neighbours and to trap each molecule that strikes it while it's empty. Desorption follows from that by detailed balance. “At once” marks a constant over kT/h, about 10¹³ s⁻¹, where this theory fails and no spread is given. A reaction's rate is how fast an unreacted site is converted for good, if that were its only reaction. A product can fall back until its by-product leaves, or until a further step uses it up, which is assumed to take a second. Only the time that a site spends unreacted is counted, so a rate can exceed that step's. A reaction with no barrier, whose product lies below the bound molecule, is taken straight from the gas, with no wait as that molecule, so its rate is an upper limit. An H atom that splits off an arriving molecule on a metal is assumed not to return. The rate includes the wait for a molecule, so it can't exceed the collisions, and methods that all reach that limit may still differ on the barrier. Tunnelling, other conformers and a weakly bound molecule's free gliding are left out, so the spread isn't the whole error. These are single steps on an ideal face, and not rates of growth.", "celsius": [250, 400, 550], "pressures_Pa": {"precursor": 10, "co-reactant": 100}}, "surfaces": {"Mo(110)": {"is": "bare Mo(110)", "work_function_eV": {"r²SCAN+rVV10": 4.74}}, "HfO₂": {"is": "amorphous HfO₂ with 6.7 OH per nm²", "note": "This is one patch of 1.2 nm² of one glass, whose sites differ from each other and from other patches'.", "slab's_band_edges_from_the_vacuum_eV": {"r²SCAN+rVV10": {"highest_filled": -5.69, "lowest_empty": -1.4}, "HSE06-D3(BJ)": {"highest_filled": -6.39, "lowest_empty": -1.07}}}}, "precursor_on_the_clean_surfaces": {"Mo(110)": {"cell": "1.12 nm², 64 atoms before the gas, 3×3 k-points and 540 eV", "doubts": ["Some of these results are doubtful; see the notes after them."], "whole_molecule": {"held_by": "4 bonds between its Mo and the face's Mo, 4 bonds between its O and the face's Mo and 5 bonds between its Cl and the face's Mo", "shortest_distances_Å": {"its Mo to the face's Mo": 2.39, "its O to the face's Mo": 1.91, "its Cl to the face's Mo": 2.51}, "its_most_stretched_bond": "Mo–Cl, by 27%", "bader_charge_of_the_bound_molecule_e": -2.42, "binding_energy_eV": {"r²SCAN+rVV10": -5.06, "rev-vdW-DF2": -4.54, "optB88-vdW": -4.52, "spread": "0.54 eV (11%)"}, "vibrations": "calculated", "desorption": {"log10_prefactor_per_second_at_400_C": 17.6, "log10_rate_constant_per_second": {"r²SCAN+rVV10": [-30.1, -19.5, -12.7], "rev-vdW-DF2": [-25.1, -15.5, -9.5], "optB88-vdW": [-24.9, -15.4, -9.4], "spread": [5.2, 4.1, 3.3]}}}, "fastest_reaction_by_r²SCAN+rVV10_at_400_C": {"equation": "MoO₂Cl₂ → MoO₂Cl* + Cl*", "doubts": ["Some of these results are doubtful; see the notes after them."], "sort": "scission of its Mo–Cl bond", "bader_charge_of_the_gas's_atoms_at_its_end_e": -2.71, "reaction_energy_eV": {"r²SCAN+rVV10": -5.98, "rev-vdW-DF2": -5.35, "optB88-vdW": -5.3, "spread": "0.68 eV (11%)"}, "vibrations": "calculated", "notes_on_the_results": {"doubts": ["No barrier was found on the path to its product, so its rate is an upper limit.", "Its reaction energy is that of a lower form of the product, to which no way was calculated."]}}, "log10_rate_of_the_fastest_reaction_per_site_per_second": {"r²SCAN+rVV10": [4.2, 4.2, 4.1], "rev-vdW-DF2": [4.2, 4.2, 4.1], "optB88-vdW": [4.2, 4.2, 4.1], "spread": [0.0, 0.0, 0.0]}, "other_reactions": [{"equation": "MoO₂Cl₂ → MoOCl* + O* + Cl*, in which further bonds part too", "doubts": ["Some of these results are doubtful; see the notes after them."], "r²SCAN+rVV10": {"reaction_energy_eV": -6.15}, "notes_on_the_results": {"doubts": ["Another proposed path, which might be lower, came to nothing in DFT.", "One of its bonds parts where no saddle was located, so its saddle is that of another stage.", "Bonds other than its own changed too, and the energies include that."]}}], "notes_on_the_results": {"doubts": ["The bound molecule has a bond far longer than in the gas (Mo–Cl, by 27%), so it's only loosely called whole.", "The single point of the bound molecule has a force of 0.18 eV/Å, where the run that made its structure had 0.02. That run had no spin, and the single point has moments."]}}, "HfO₂": {"cell": "1.19 nm², 105 atoms before the gas, 1×1 k-points and 540 eV", "doubts": ["Some of these results are doubtful; see the notes after them."], "whole_molecule": {"held_by": "2 bonds between its Mo and the face's O, 1 bond between its O and the face's Hf, 1 hydrogen bond between its Cl and the face's H and 1 hydrogen bond between its O and the face's H", "shortest_distances_Å": {"its Mo to the face's O": 2.07, "its O to the face's Hf": 2.21, "its Cl to the face's H": 2.14}, "its_most_stretched_bond": "Mo–Cl, by 9%", "bader_charge_of_the_bound_molecule_e": -0.22, "binding_energy_eV": {"r²SCAN+rVV10": -1.92, "rev-vdW-DF2": -1.5, "optB88-vdW": -1.7, "HSE06-D3(BJ)": -1.88, "ωB97M-V": -1.86, "spread": "0.42 eV (22%)"}, "vibrations": "calculated", "desorption": {"log10_prefactor_per_second_at_400_C": 18.1, "log10_rate_constant_per_second": {"r²SCAN+rVV10": [0.8, 4.7, 7.1], "rev-vdW-DF2": [4.8, 7.8, 9.7], "optB88-vdW": [3.0, 6.4, 8.5], "HSE06-D3(BJ)": [1.3, 5.0, 7.4], "ωB97M-V": [1.4, 5.1, 7.5], "spread": [4.0, 3.1, 2.6]}}}, "fastest_reaction_by_r²SCAN+rVV10_at_400_C": {"equation": "O–H* + MoO₂Cl₂ → O–MoO₂Cl* + HCl", "doubts": ["Some of these results are doubtful; see the notes after them."], "sort": "exchange of its Cl with the face's O–H", "lengths_at_its_top_Å": {"O–H, parting": 1.37, "H–Cl, forming": 1.44, "Mo–O, forming": 1.89}, "barrier_eV": {"r²SCAN+rVV10": 0.59, "rev-vdW-DF2": 0.48, "optB88-vdW": 0.54, "HSE06-D3(BJ)": 0.46, "ωB97M-V": 0.71, "spread": "0.25 eV (42%)"}, "reaction_energy_with_the_by_product_in_the_gas_eV": {"r²SCAN+rVV10": -1.02, "rev-vdW-DF2": -0.77, "optB88-vdW": -0.89, "HSE06-D3(BJ)": -1.1, "ωB97M-V": -1.01, "spread": "0.33 eV (32%)"}, "the_same_with_the_product_settled_to_a_lower_form_which_the_rates_do_not_use_eV": {"r²SCAN+rVV10": -1.22, "rev-vdW-DF2": -0.93, "optB88-vdW": -1.05, "HSE06-D3(BJ)": -1.31, "ωB97M-V": -1.21, "spread": "0.38 eV (31%)"}, "desorption_barrier_of_the_by_product_eV": {"r²SCAN+rVV10": 0.36, "rev-vdW-DF2": 0.33, "optB88-vdW": 0.36, "HSE06-D3(BJ)": 0.38, "ωB97M-V": 0.28, "spread": "0.10 eV (28%)"}, "vibrations": "calculated", "log10_prefactor_per_second_at_400_C": 12.4, "notes_on_the_results": {"doubts": ["An approximate top stands in for its transition state, so its rate is rough.", "Its top is a saddle that a separate search of ours found, and wasn't converged again here."]}}, "log10_rate_of_the_fastest_reaction_per_site_per_second": {"r²SCAN+rVV10": [4.2, 4.2, 4.1], "rev-vdW-DF2": [4.2, 4.2, 4.0], "optB88-vdW": [4.2, 4.2, 4.1], "HSE06-D3(BJ)": [4.2, 4.2, 4.1], "ωB97M-V": [4.2, 4.2, 4.1], "spread": [0.0, 0.0, 0.1]}, "other_reactions": [{"equation": "MoO₂Cl₂ → MoO₂Cl* + Cl*", "doubts": ["Some of these results are doubtful; see the notes after them."], "r²SCAN+rVV10": {"reaction_energy_eV": -1.87}, "notes_on_the_results": {"doubts": ["At 400 °C its product mostly falls back.", "One of its bonds parts where no saddle was located, so its saddle is that of another stage.", "Its saddle is very loose, or another motion's."]}}, {"equation": "O–H* + MoO₂Cl₂ → O–MoOCl₂(OH)*", "doubts": ["Some of these results are doubtful; see the notes after them."], "r²SCAN+rVV10": {"reaction_energy_eV": -1.96}, "notes_on_the_results": {"doubts": ["At 400 °C its product mostly falls back.", "Its reaction energy is that of a lower form of the product, to which no way was calculated."]}}], "notes_on_the_results": {"doubts": ["D3's coefficients for Mo switch near these structures, by a step of about 0.09 eV for each such atom, so HSE06-D3(BJ)'s values are less sure."]}}}, "co_reactant_on_the_clean_surface": {"Mo(110)": {"cell": "1.12 nm², 64 atoms before the gas, 3×3 k-points and 510 eV", "whole_molecule": {"held_by": "2 bonds between its H and the face's Mo", "shortest_distances_Å": {"its H to the face's Mo": 1.88}, "its_most_stretched_bond": "H–H, by 17%", "bader_charge_of_the_bound_molecule_e": -0.17, "binding_energy_eV": {"r²SCAN+rVV10": -0.5, "rev-vdW-DF2": -0.4, "optB88-vdW": -0.35, "spread": "0.15 eV (30%)"}, "vibrations": "calculated", "desorption": {"log10_prefactor_per_second_at_400_C": 14.4, "log10_rate_constant_per_second": {"r²SCAN+rVV10": [10.2, 11.2, 11.7], "rev-vdW-DF2": [11.1, 11.9, 12.3], "optB88-vdW": [11.6, 12.3, 12.6], "spread": [1.4, 1.1, 0.9]}}}, "fastest_reaction_by_r²SCAN+rVV10_at_400_C": {"equation": "H₂ → H* + H*", "doubts": ["Some of these results are doubtful; see the notes after them."], "sort": "scission of its H–H bond", "lengths_at_its_top_Å": {"H–H, parting": 1.06}, "bader_charge_of_the_gas's_atoms_at_its_end_e": -0.98, "barrier_eV": {"r²SCAN+rVV10": 0.05, "rev-vdW-DF2": 0.07, "optB88-vdW": 0.08, "spread": "0.03 eV"}, "top_eV": {"r²SCAN+rVV10": -0.45, "rev-vdW-DF2": -0.34, "optB88-vdW": -0.27, "spread": "0.18 eV (40%)"}, "reaction_energy_eV": {"r²SCAN+rVV10": -1.62, "rev-vdW-DF2": -1.41, "optB88-vdW": -1.33, "spread": "0.29 eV (18%)"}, "vibrations": "calculated", "log10_prefactor_per_second_at_400_C": 13.0, "notes_on_the_results": {"doubts": ["By r²SCAN+rVV10 at 400 °C its H could return within a second, so its rate holds only if that H is carried off."]}}, "log10_rate_of_the_fastest_reaction_per_site_per_second": {"r²SCAN+rVV10": [6.2, 6.2, 6.1], "rev-vdW-DF2": [6.2, 6.1, 6.0], "optB88-vdW": [6.2, 6.0, 5.9], "spread": [0.0, 0.2, 0.2]}}}, "co_reactant_on_what_the_precursor_leaves_at_250_C": {"HfO₂": {"the_fragment": "It's the product of O–H* + MoO₂Cl₂ → O–MoO₂Cl* + HCl. The fragment is taken as given. By r²SCAN+rVV10 at 250 °C and 10 Pa it forms at 10^4.2 s⁻¹ for each site. That first reaction has doubts of its own. An atom that is called the face's may be the fragment's.", "cell": "1.19 nm², 108 atoms before the gas, 1×1 k-points and 540 eV", "doubts": ["Some of these results are doubtful; see the notes after them."], "whole_molecule": {"held_by": "no bond or hydrogen bond, going by distances", "shortest_distances_Å": {"its H to the face's Hf": 3.26}, "bader_charge_of_the_bound_molecule_e": 0.0, "binding_energy_eV": {"r²SCAN+rVV10": -0.11, "rev-vdW-DF2": -0.09, "optB88-vdW": -0.12, "HSE06-D3(BJ)": -0.13, "ωB97M-V": -0.13, "spread": "0.04 eV (36%)"}, "vibrations": "calculated", "desorption": {"log10_prefactor_per_second_at_400_C": 12.9, "log10_rate_constant_per_second": {"r²SCAN+rVV10": [12.9, 12.9, 12.9], "rev-vdW-DF2": ["at once", 13.1, 13.0], "optB88-vdW": [12.8, 12.9, 12.8], "HSE06-D3(BJ)": [12.7, 12.8, 12.8], "ωB97M-V": [12.7, 12.8, 12.8], "spread": [null, 0.3, 0.2]}}}, "fastest_reaction_by_r²SCAN+rVV10_at_400_C": {"equation": "MoO₂Cl* + H₂ → MoHO₂* + HCl", "sort": "transfer of its hydrogen to the fragment's Cl", "lengths_at_its_top_Å": {"H–H, parting": 0.98, "H–Cl, forming": 1.57, "Mo–H, forming": 1.86}, "barrier_eV": {"r²SCAN+rVV10": 1.25, "rev-vdW-DF2": 1.19, "optB88-vdW": 1.25, "HSE06-D3(BJ)": 1.26, "ωB97M-V": 1.45, "spread": "0.26 eV (21%)"}, "top_eV": {"r²SCAN+rVV10": 1.14, "rev-vdW-DF2": 1.1, "optB88-vdW": 1.13, "HSE06-D3(BJ)": 1.13, "ωB97M-V": 1.32, "spread": "0.22 eV (19%)"}, "reaction_energy_with_the_by_product_in_the_gas_eV": {"r²SCAN+rVV10": 1.45, "rev-vdW-DF2": 1.33, "optB88-vdW": 1.4, "HSE06-D3(BJ)": 1.32, "ωB97M-V": 1.21, "spread": "0.24 eV (17%)"}, "desorption_barrier_of_the_by_product_eV": {"r²SCAN+rVV10": 0.41, "rev-vdW-DF2": 0.37, "optB88-vdW": 0.4, "HSE06-D3(BJ)": 0.39, "ωB97M-V": 0.15, "spread": "0.26 eV (63%)"}, "vibrations": "calculated", "log10_prefactor_per_second_at_400_C": 10.5}, "log10_rate_of_the_fastest_reaction_per_site_per_second": {"r²SCAN+rVV10": [-7.9, -5.2, -3.6], "rev-vdW-DF2": [-7.3, -4.9, -3.4], "optB88-vdW": [-7.6, -5.1, -3.5], "HSE06-D3(BJ)": [-7.6, -5.1, -3.5], "ωB97M-V": [-9.5, -6.6, -4.7], "spread": [2.2, 1.7, 1.3]}, "other_reactions": [{"equation": "MoO₂Cl* + H₂ → MoHOCl(OH)*", "r²SCAN+rVV10": {"top_eV": 1.35, "reaction_energy_eV": 0.51}, "notes_on_the_results": {"doubts": ["At 400 °C its product mostly falls back."]}}], "notes_on_the_results": {"doubts": ["D3's coefficients for Mo switch near these structures, by a step of about 0.09 eV for each such atom, so HSE06-D3(BJ)'s values are less sure."]}}}, "comparison": {"about": "These are calculated steps on ideal slabs, and no forecast of whether or where a film grows, even where the methods agree. A rule that we built on such steps called 22 of 50 published cases of selective deposition rightly (44%), where always saying “no selectivity” gets 25. What follows comes from the same states as the rates above. The precursor's uptake is how often an empty site gains it for at least a second. Where the bound molecule stays that long, every collision is assumed to count, less any that a calculated saddle before that state turns back. Otherwise it's the collisions times the chance of its likeliest reaction that leaves its central atom there. It has a range where a product can fall back or carry that atom off, or where the whole molecule, if it ignored its neighbours, would fill most sites but leaves within a second, as the further step that uses that state up takes a second or no time. Where r²SCAN+rVV10 has a by-product leave within that second, its calculated exit is the further step, and gives no range.", "log10_of_the_precursor's_uptake_on_Mo(110)_over_that_on_HfO₂": {"r²SCAN+rVV10": [0.0, 0.0, 0.0], "rev-vdW-DF2": [0.0, 0.0, 0.1], "optB88-vdW": [0.0, 0.0, 0.0], "spread": [0.0, 0.0, 0.1]}, "at_400_C": "By r²SCAN+rVV10, on Mo(110) the precursor binds by 5.1 eV and stays, and is assumed to be taken up at every collision, which is an upper limit, as any barrier on its way in is left out. On Mo(110) its bound state already has a bond far longer than in the gas, and so is partly reacted. On HfO₂ the precursor is taken up by reacting (O–H* + MoO₂Cl₂ → O–MoO₂Cl* + HCl), at very roughly 10^4 s⁻¹. On HfO₂ the top is approximate, so the rate is rough. Its calculated uptake is within tenfold on the two by all 3 methods. It's over 1 s⁻¹ on both by all 3 methods."}}